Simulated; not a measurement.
{"formula": "ZnSnSbP", "space_group": "I2_12_12_1", "property": "effective masses", "method": {"name": "r²SCAN+rVV10 without spin–orbit coupling or phonons, as the bare bands' conductivity masses, averaged over each edge's carriers at 300 K", "program": "The DFT code and BoltzTraP2 26.3.1"}, "notes": ["A carrier's mass is the harmonic mean over directions.", "The distance to the next band is the least at one k-point, among the states within 0.1 eV of the edge.", "A density-of-states mass gives the effective density of states at 300 K, and can lie under the conductivity mass where a band isn't parabolic.", "Spin–orbit coupling on its heavy atoms can change the masses markedly.", "The remaining notes are on the crystal's structure and ground state.", "The ground state's two gaps alone don't show whether spin–orbit coupling has inverted the bands.", "With spin–orbit coupling a gap in r²SCAN+rVV10 is usually too narrow, unless the bands are inverted, so it needn't be nearer the real one than the gap without."], "caution": "Some of these results are doubtful; see the notes after them.", "values": {"electron_mass_mₑ": 0.071, "electron_masses_by_direction_mₑ": {"along b": 0.06, "along a": 0.074, "along c": 0.083}, "electron_density_of_states_mass_mₑ": 0.058, "effective_density_of_conduction_states_at_300_K_per_cm3": 3.5e+17, "conduction_bottom_at": "Γ", "distance_to_the_next_conduction_band_eV": 0.66, "hole_mass_mₑ": 0.22, "hole_masses_by_direction_mₑ": {"along b": 0.15, "along a": 0.22, "along c": 0.39}, "hole_density_of_states_mass_mₑ": 0.28, "effective_density_of_valence_states_at_300_K_per_cm3": 3.8e+18, "valence_top_at": "Γ", "distance_to_the_next_valence_band_eV": 0.04}, "structure": {"cell": {"a": 5.919, "b": 5.958, "c": 12.005}, "sites": [["Zn", "4c", 0, 0.25, 0.1041], ["Sn", "4c", 0, 0.25, 0.6178], ["Sb", "4a", 0.2104, 0, 0.25], ["P", "4b", 0.25, 0.487, 0]], "relaxed_in": "r²SCAN+rVV10", "starting_structure": "a calculated one from the Open Quantum Materials Database"}, "ground_state": {"method": "r²SCAN+rVV10", "program": "dft", "energy_above_hull_meV_per_atom": 56, "magnetic_order": "none"}, "notes_on_the_results": {"notes": ["The gap of these bands, 0.16 eV, is well under HSE06's with spin–orbit coupling, 0.39, so a light band's mass is probably too light.", "The remaining notes are on the crystal's structure and ground state.", "In r²SCAN+rVV10, a gap as narrow as this crystal's is often half the real one, or less."], "on_the_method": {"known_error": "These bands' gap is far from HSE06's, which our tests don't cover, and a light band's mass can then be off by a factor of two or more."}}, "run_times": {"this_property": ["r²SCAN+rVV10 single point with band energies (8 atoms, 128 k-points, bands at 48 k-points): 20 s on 4 vCPUs (AMD EPYC).", "r²SCAN+rVV10 single point with band energies, 5 runs (8 atoms, 128 k-points): from 14 s (bands at 320 k-points) to 17 s (bands at 256 k-points) on 16 vCPUs (AMD EPYC), summing to 77 s.", "BoltzTraP2, band interpolation and Boltzmann transport (8 atoms, 4 bands, 706 irreducible k-points): 21 s on 4 vCPUs (AMD EPYC).", "Together these used 23 vCPU-minutes."]}}